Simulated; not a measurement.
{"formula": "Zn2SiO4", "space_group": "I-42m", "property": "Seebeck coefficient against doping and temperature", "of": {"carriers": "electrons"}, "method": {"name": "Boltzmann equation at a constant relaxation time, on r²SCAN's bands with spin–orbit coupling", "program": "The DFT code and BoltzTraP2 26.3.1", "known_error": "In our only tests with gaps over 1 eV in r²SCAN, on three oxides and TiCoSb, whose gaps reach 2.2 eV, it fell short of all 14 measured coefficients, typically by a third."}, "notes": ["BoltzTraP2 interpolated the bands from 133 k-points that symmetry leaves distinct, and misses further points near the edges by about 1 meV.", "Each mass is that of one parabolic band with as many electrons and the same conductivity or Seebeck coefficient.", "The values without an axis are for grains of all orientations side by side.", "While one sign of carrier conducts, the coefficient depends on how the relaxation time changes with energy, and not on its length. The second set of values has scattering in proportion to the density of states, which in doped crystals missed measurements by more, nearly always falling short, and sometimes had the wrong sign.", "The highest power factor is sought among the dopings of 10¹⁷ to 10²¹ per cm³ that give the coefficient the carriers' own sign, and leave the Fermi level within 0.5 eV of the gap.", "Doping only moves the Fermi level in the static crystal's bands, which is crude at 10²¹ per cm³. Phonon drag and polarons are left out, and whether the crystal can be so doped or so heated isn't calculated.", "The remaining notes are on the crystal's structure and ground state.", "The gap in r²SCAN is typically 20 to 30% too narrow, by our tests."], "caution": "Some of these results are doubtful; see the notes after them.", "structure": {"cell": {"a": 4.727, "c": 7.692}, "sites": [["Zn", "4d", 0, 0.5, 0.25], ["Si", "2a", 0, 0, 0], ["O", "8i", 0.2, 0.2, 0.1215]], "relaxed_in": "r²SCAN", "starting_structure": "a calculated one from the Alexandria database"}, "values": {"net_doping_per_cm3": [1e+18, 1e+19, 1e+20, 1e+21], "seebeck_coefficient_microvolt_per_K": {"300 K": [-366, -180, -52, null], "600 K": [-456, -262, -99, null], "900 K": [-510, -314, -137, null]}, "seebeck_coefficient_with_scattering_by_density_of_states_microvolt_per_K": {"300 K": [-317, -139, -32, null], "600 K": [-407, -216, -65, null], "900 K": [-460, -265, -96, null]}, "seebeck_coefficient_by_axis_microvolt_per_K": {"a": {"300 K": [-366, -180, -52, null], "600 K": [-457, -263, -99, null], "900 K": [-510, -314, -137, null]}, "c": {"300 K": [-366, -179, -52, null], "600 K": [-456, -262, -99, null], "900 K": [-510, -314, -137, null]}}, "conductivity_over_relaxation_time_1e18_per_ohm_m_s": {"300 K": [0.074, 0.74, 7.0, null], "600 K": [0.072, 0.72, 6.9, null], "900 K": [0.07, 0.7, 6.7, null]}, "conductivity_over_relaxation_time_by_axis_1e18_per_ohm_m_s": {"a": {"300 K": [0.074, 0.73, 6.9, null], "600 K": [0.072, 0.71, 6.8, null], "900 K": [0.07, 0.7, 6.7, null]}, "c": {"300 K": [0.075, 0.75, 7.0, null], "600 K": [0.073, 0.73, 6.9, null], "900 K": [0.071, 0.71, 6.8, null]}}, "fermi_level_above_the_conduction_band_bottom_eV": {"300 K": [-0.04, 0.03, 0.2, null], "600 K": [-0.14, -0.02, 0.19, null], "900 K": [-0.27, -0.08, 0.17, null]}, "conductivity_mass_in_electron_masses": {"300 K": [0.38, 0.38, 0.4, null], "600 K": [0.39, 0.39, 0.41, null], "900 K": [0.4, 0.4, 0.42, null]}, "seebeck_mass_in_electron_masses": {"300 K": [0.37, 0.37, 0.38, null], "600 K": [0.38, 0.38, 0.38, null], "900 K": [0.38, 0.38, 0.39, null]}, "highest_power_factor_over_relaxation_time_1e10_W_per_m_K2_s": {"300 K": 2.5, "600 K": 7.0, "900 K": 13}, "doping_at_that_power_factor_per_cm3": {"300 K": 2e+19, "600 K": 6e+19, "900 K": 1e+20}, "seebeck_coefficient_at_that_power_factor_microvolt_per_K": {"300 K": -129, "600 K": -131, "900 K": -135}, "gap_of_these_bands_eV": 3.29}, "ground_state": {"method": "r²SCAN", "program": "dft", "energy_above_hull_meV_per_atom": 30, "magnetic_order": "none"}, "notes_on_the_results": {"notes": ["The bands have a gap of 3.29 eV, against a gap of 3.29 eV without spin–orbit coupling.", "Within 0.3 eV of their bottom, the conduction bands have minima at Γ (one valley).", "A null Seebeck coefficient at one doping is where the Fermi level would lie over 0.5 eV beyond the gap, which wasn't calculated.", "The remaining notes are on the crystal's structure and ground state.", "The crystal lies 30 meV per atom above another structure of this formula, a measured one (COD 9007627) in space group R-3."]}, "run_times": {"this_property": ["r²SCAN+SOC single point with band energies, 2 runs (7 atoms, 5×5×5 k-mesh): 6 s (bands at 50 k-points) and 7 s (bands at 107 k-points) on 16 vCPUs.", "r²SCAN+SOC single point with band energies (7 atoms, 5×5×5 k-mesh, bands at 16 k-points): 16 s on 4 vCPUs (Intel Xeon).", "BoltzTraP2, band interpolation and Boltzmann transport (7 atoms, 10 bands, 133 irreducible k-points): 7 s on 4 vCPUs (AMD EPYC).", "BoltzTraP2, band interpolation and search for valleys (7 atoms, 10 bands, 133 irreducible k-points): 3 s on 4 vCPUs (AMD EPYC).", "Together these used 5.2 vCPU-minutes."]}}